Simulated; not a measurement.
{"title": "N₂(g) → N₂*, at two neighbouring atoms of a step's edge (bare Si and bare Si) on otherwise H-covered 4H-SiC(000-1) with bilayer steps", "sort": "addition to dangling bonds", "process": "epitaxy on 4H-SiC from the vapour, or its doping, pretreatment or contamination", "equation": "N₂(g) → N₂*", "surface": "H-covered 4H-SiC(000-1) with bilayer steps: the face that ends in C, with a strip of the top bilayer, four zigzag chains wide, that runs along ⟨11-20⟩ and repeats every eight. The slab is two atomic layers thinner between the strips. The site is at the edge that ends in atoms with one dangling bond each. At the other edge, a top atom of Si is bonded to the lower terrace, and one of C bears two H. The terraces are far narrower than an off-axis wafer's, and only one of the polytype's two sorts of bilayer is on top. Each dangling bond bears H, except at the reacting site. The site is two neighbouring atoms of a step's edge (Si and Si), which are bare. What it costs to uncover a site isn't counted. In the equation, * marks a group on the surface.", "molecules": ["nitrogen"], "series": [{"series": "addition to dangling bonds, as the face changes (reaction: N₂(g) → N₂*; crystal: 4H-SiC; cover of the other sites: H)", "what_changes": "the face", "here": "(000-1) with bilayer steps, at two neighbouring atoms of a step's edge (bare Si and bare Si)"}, {"series": "addition to dangling bonds, as the reaction changes (crystal: 4H-SiC; face: (000-1) with bilayer steps; cover of the other sites: H; at two neighbouring atoms of a step's edge (bare Si and bare Si))", "what_changes": "the reaction", "here": "N₂(g) → N₂*"}, {"series": "addition to dangling bonds, as the site changes (reaction: N₂(g) → N₂*; crystal: 4H-SiC; face: (000-1) with bilayer steps; cover of the other sites: H)", "what_changes": "the site", "here": "at two neighbouring atoms of a step's edge (bare Si and bare Si)"}], "method": {"slab": "The slab has 6 atomic layers, and was built at the bulk's r²SCAN+rVV10 lattice constants. Its lowest two layers are held, as is the underside's ending of H. The top's reconstruction and cover were chosen, and weren't tested against others. For this record DFT relaxed all but the 96 held atoms of the slab's 230 (Si₈₀C₈₀H₇₀), in a periodic cell of 12.30 by 21.30 Å at 90° (2.62 nm²) that is 22.5 Å high.", "dft": "Plane-wave PAW DFT in our DFT code, with a cutoff of 510 eV (around which the plane waves fade out), the single k-point (0.25, 0.25), Gaussian smearing of 0.02 eV and a dipole correction. Each gas is one molecule in a box, at the same cutoff. Structures were converged on r²SCAN+rVV10's own forces, to 0.03 eV/Å unless a doubt says otherwise, by our optimiser, in which a learned potential only chooses the next point. Each energy is then a single point with a search for lower electronic states, magnetic ones included. The values in HSE06-D3(BJ), rev-vdW-DF2, RPBE and ωB97M-V are such single points on r²SCAN+rVV10's structures, and not those methods' own minima or saddles. RPBE has no dispersion term, so can put a state that dispersion binds, as it does a large adsorbed molecule, far too high.", "search": "Paths were searched with the potential PET-MAD (PET-MAD-S 1.6, learned from r²SCAN without spin), with D3(BJ) added. From 1 choice of reacting atoms it relaxed 95 poses with the bonds half made, tried to climb from 1 of them to saddles, and drove the bonds from 10 other starts, and found 10 paths, repeats included. One of the lowest paths was then tried in DFT. Each saddle has a negative curvature in DFT, and was followed down on both sides. A lower path, or another reaction altogether, may exist. Any barrier between the gas and the path's start wasn't searched for in DFT.", "zero_point_terms": "They are harmonic, from the vibrations of 12 atoms at and around the reacting bonds, with all the others held. Each is for r²SCAN+rVV10's own states, and needn't suit a method whose value is between others.", "warnings": "The optimiser's points go through the program's interface for dynamics, which can warn of a trajectory's energy whenever the search jumps to an unrelated structure. A real change of electronic state at a given structure shows against its single point, and is then listed as a doubt."}, "known_errors": ["This sort of step missed our check against measurements. Against the measured activation energy of acetylene's sticking on Si(001), with zero-point terms added and the lowest of our mechanisms, r²SCAN+rVV10 was 0.50 eV too low (311% of its size). On the same structures the error was 0.48 eV (302%) in HSE06-D3(BJ), 0.41 eV (255%) in rev-vdW-DF2, 0.01 eV (6%) in RPBE. An apparent activation energy of sticking is only a rough measure of the saddle's energy from the gas.", "In 94 random steps of this kind, a second search with two to four times the tries found a path more than 0.1 eV lower, or one with no barrier, in 6, where barriers averaged 1.0 eV. Six slower ones hadn't ended, and neither search can find a mechanism that wasn't among its routes.", "On our structures, mostly of non-metals, VASP's single points repeated 133 of r²SCAN+rVV10's barriers to 0.008 eV on average (1% of their mean size), and 159 reaction energies to 0.012 eV (1%). A finer k-mesh moved such values by under 0.01 eV on average (under 1%), and by 0.17 eV at most.", "Energies are electronic ones, extrapolated to no smearing, with no zero-point, thermal or entropy terms and no spin–orbit coupling. They hold for this slab and coverage, and the slab's size wasn't varied for this case."], "doubts": ["Some of these results are doubtful; see the notes after them."], "reacting_bonds": {"site_and_mechanism": "one N atom bonds to each site", "bonds_to_form": ["N231–Si19", "N232–Si18"]}, "outcome": "One saddle was found on the path.", "values": [{"quantity": "barrier", "definition": "The energy of the saddle less that of the path's start.", "eV": {"r²SCAN+rVV10": 0.16, "HSE06-D3(BJ)": 0.23, "rev-vdW-DF2": 0.13, "RPBE": 0.31, "ωB97M-V": 0.36}, "agreement": "The slab's 4 methods with dispersion span 0.23 eV, or 144% of r²SCAN+rVV10's value.", "zero_point_term_to_add_eV": {"r²SCAN+rVV10": 0.0}}, {"quantity": "saddle's energy from the gas", "definition": "The energy of the saddle less that of the reactants apart. It's negative where the saddle lies below the gas's level.", "eV": {"r²SCAN+rVV10": 0.04, "HSE06-D3(BJ)": 0.08, "rev-vdW-DF2": 0.0, "RPBE": 0.35, "ωB97M-V": 0.24}, "agreement": "The slab's 4 methods with dispersion span 0.24 eV. RPBE, without dispersion, has the same sign as r²SCAN+rVV10.", "zero_point_term_to_add_eV": {"r²SCAN+rVV10": 0.02}}, {"quantity": "reverse barrier", "definition": "The energy of the saddle less that of the path's end.", "eV": {"r²SCAN+rVV10": 0.54, "HSE06-D3(BJ)": 0.7, "rev-vdW-DF2": 0.66, "RPBE": 0.39, "ωB97M-V": 0.91}, "agreement": "The slab's 4 methods with dispersion span 0.37 eV, or 69% of r²SCAN+rVV10's value.", "zero_point_term_to_add_eV": {"r²SCAN+rVV10": -0.06}}, {"quantity": "largest rise", "definition": "Each method's own largest rise from one state to a later one, between the reactants and the products, among the states that it calculated. In r²SCAN+rVV10 it's from the path's start to the saddle.", "eV": {"r²SCAN+rVV10": 0.16, "HSE06-D3(BJ)": 0.23, "rev-vdW-DF2": 0.13, "RPBE": 0.35, "ωB97M-V": 0.36}, "agreement": "The slab's 4 methods with dispersion span 0.23 eV, or 144% of r²SCAN+rVV10's value.", "zero_point_term_to_add_eV": {"r²SCAN+rVV10": 0.0}}, {"quantity": "adsorption energy", "definition": "The energy of the path's start less that of the reactants apart. It's negative where the gas binds, before it reacts. Only places near the reacting sites were searched.", "eV": {"r²SCAN+rVV10": -0.12, "HSE06-D3(BJ)": -0.15, "rev-vdW-DF2": -0.12, "RPBE": 0.04, "ωB97M-V": -0.12}, "agreement": "The slab's 4 methods with dispersion agree on the sign, and span 0.03 eV, or 25% of r²SCAN+rVV10's value. RPBE, without dispersion, has the opposite sign to r²SCAN+rVV10.", "zero_point_term_to_add_eV": {"r²SCAN+rVV10": 0.02}}, {"quantity": "reaction energy", "definition": "The energy of the path's end less that of the reactants apart. It's negative where the step releases energy. The product is the minimum in which this path ends, and may not be the lowest.", "eV": {"r²SCAN+rVV10": -0.5, "HSE06-D3(BJ)": -0.62, "rev-vdW-DF2": -0.66, "RPBE": -0.03, "ωB97M-V": -0.67}, "agreement": "The slab's 4 methods with dispersion agree on the sign, and span 0.17 eV, or 34% of r²SCAN+rVV10's value.", "zero_point_term_to_add_eV": {"r²SCAN+rVV10": 0.08}}], "rate_constants": {"about": "log₁₀ of rates in s⁻¹ over one saddle at one site, by harmonic transition-state theory. Each takes its method's energies, and r²SCAN+rVV10's quantum vibrations of the atoms that the zero-point terms cover, with those under 50 cm⁻¹ raised to that. The spread is that of the methods with dispersion. It isn't the whole error, since tunnelling, other paths, anharmonic motion and the other atoms' entropy are left out. None is given where a barrier is too low for the theory, or from a molecule that the method binds by under 3kT. They haven't been checked against measurements, and aren't rates of growth or etching.", "tables": [{"of": "From the gas over the saddle. It's for a free site and an ideal gas at 1 Torr, and holds while adsorbed molecules mostly desorb again. None is given where they would mostly fill the site.", "rates": [{"celsius": 1100, "log10_per_second": {"r²SCAN+rVV10": 3.4, "HSE06-D3(BJ)": 3.3, "rev-vdW-DF2": 3.6, "RPBE": 2.3, "ωB97M-V": 2.7}, "spread_in_decades": 0.9}, {"celsius": 1350, "log10_per_second": {"r²SCAN+rVV10": 3.5, "HSE06-D3(BJ)": 3.4, "rev-vdW-DF2": 3.7, "RPBE": 2.6, "ωB97M-V": 2.9}, "spread_in_decades": 0.8}, {"celsius": 1600, "log10_per_second": {"r²SCAN+rVV10": 3.6, "HSE06-D3(BJ)": 3.5, "rev-vdW-DF2": 3.8, "RPBE": 2.8, "ωB97M-V": 3.1}, "spread_in_decades": 0.7}]}, {"of": "Backwards from the path's end over the saddle.", "rates": [{"celsius": 1100, "log10_per_second": {"r²SCAN+rVV10": null, "HSE06-D3(BJ)": 12.3, "rev-vdW-DF2": 12.4, "RPBE": null, "ωB97M-V": 11.5}}, {"celsius": 1350, "log10_per_second": {"r²SCAN+rVV10": null, "HSE06-D3(BJ)": null, "rev-vdW-DF2": null, "RPBE": null, "ωB97M-V": 12.0}}, {"celsius": 1600, "log10_per_second": {"r²SCAN+rVV10": null, "HSE06-D3(BJ)": null, "rev-vdW-DF2": null, "RPBE": null, "ωB97M-V": 12.4}}]}]}, "notes": ["Where two minima follow each other on the path, the saddle between them wasn't located. They can differ in conformation or in bonding.", "In the potential, 5 of the 10 paths that were found reached the product with no saddle.", "RPBE's values are less sure, since the program warned of the surface before the step (changed order)."], "states": {"about": "All of these are r²SCAN+rVV10's, unless a key names another method. An atom's number is its place in the cell, and a bonded neighbour is any atom within about 1.3 times the sum of the covalent radii, which at a saddle can be a mere contact. Energies count from the surface before the step, with any arriving gas far away. An imaginary wavenumber is from DFT's curvature along a direction that the optimiser's model gave, so its size is a lower limit. Stiff vibrations are the harmonic ones above 1300 cm⁻¹, of the atoms around the reacting bonds alone. Atoms' moments are Hirshfeld's. A slab's gap and edges are those of the whole thin slab at its k-points, surface states and underside included, so they aren't the material's own. Those points omit Γ, so they can overstate even the slab's gap, and serve only to compare states. Where a molecule has no bound empty level, its LUMO is a state of its box. The dipole is the whole cell's, and is positive where its positive end is on top.", "in_order": [{"state": "the surface before the step", "is": "a minimum", "stiff_vibrations_per_cm": [3014, 3014, 3021], "bonded_neighbours_Å": {"Si18": "C1 1.87, C2 1.87, C46 1.88", "Si19": "C3 1.87, C2 1.87, C47 1.88"}, "bader_charges_e": {"Si18": 2.15, "Si19": 2.14}, "moments_muB": {"cell": 2.0, "Si19": 0.6, "Si18": 0.6, "C2": 0.11}, "gap_eV": {"r²SCAN+rVV10": 1.71, "HSE06-D3(BJ)": 2.13}, "band_edges_from_the_vacuum_eV": {"r²SCAN+rVV10": {"highest_filled": -3.64, "lowest_empty": -1.94}, "HSE06-D3(BJ)": {"highest_filled": -3.94, "lowest_empty": -1.81}}, "dipole_e_Å": 2.48}, {"state": "the arriving gas", "is": "a molecule of N₂", "stiff_vibrations_per_cm": [2432], "bonded_neighbours_Å": {"N231": "N232 1.09", "N232": "N231 1.09"}, "bader_charges_e": {"N231": 0.0, "N232": 0.0}, "homo_lumo_gap_eV": {"r²SCAN+rVV10": 9.16, "HSE06-D3(BJ)": 10.84}}, {"state": "the path's start", "is": "a minimum", "energy_eV": -0.12, "lengths_Å": {"N231–Si19": 3.67, "N232–Si18": 5.76}, "stiff_vibrations_per_cm": [2404, 3015, 3015, 3025], "bonded_neighbours_Å": {"Si18": "C2 1.87, C1 1.87, C46 1.88", "Si19": "C2 1.87, C3 1.87, C47 1.88", "N231": "N232 1.09", "N232": "N231 1.09"}, "bader_charges_e": {"Si18": 2.14, "Si19": 2.16, "N231": -0.01, "N232": -0.02, "sum over the atoms from the gas": -0.03}, "moments_muB": {"cell": 2.0, "Si18": 0.6, "Si19": 0.57, "C2": 0.11}, "gap_eV": {"r²SCAN+rVV10": 1.69, "HSE06-D3(BJ)": 2.13}, "dipole_e_Å": 2.47}, {"state": "the saddle", "is": "a saddle", "energy_eV": 0.04, "lengths_Å": {"N231–Si19": 2.31, "N232–Si18": 4.52}, "imaginary_wavenumber_per_cm": 138, "stiff_vibrations_per_cm": [2042, 3015, 3016, 3024], "bonded_neighbours_Å": {"Si18": "C1 1.87, C2 1.87, C46 1.88", "Si19": "C2 1.86, C3 1.86, C47 1.87, N231 2.31", "N231": "N232 1.12, Si19 2.31", "N232": "N231 1.12"}, "bader_charges_e": {"Si18": 2.14, "Si19": 2.46, "N231": -0.27, "N232": -0.07, "sum over the atoms from the gas": -0.35}, "moments_muB": {"cell": 0.0, "Si18": 0.57, "Si19": -0.32, "N232": -0.29, "N231": -0.12}, "gap_eV": {"r²SCAN+rVV10": 1.35, "HSE06-D3(BJ)": 1.77}, "dipole_e_Å": 2.33}, {"state": "intermediate 1", "is": "a minimum", "energy_eV": -0.07, "lengths_Å": {"N231–Si19": 1.87, "N232–Si18": 4.24}}, {"state": "the path's end", "is": "a minimum", "energy_eV": -0.5, "lengths_Å": {"N231–Si19": 1.94, "N232–Si18": 1.94}, "stiff_vibrations_per_cm": [1470, 3007, 3007, 3014], "bonded_neighbours_Å": {"Si18": "C2 1.84, C1 1.87, C46 1.89, N232 1.94", "Si19": "C2 1.84, C3 1.87, C47 1.89, N231 1.94", "N231": "N232 1.24, Si19 1.94", "N232": "N231 1.24, Si18 1.94"}, "bader_charges_e": {"Si18": 2.83, "Si19": 2.83, "N231": -0.7, "N232": -0.7, "sum over the atoms from the gas": -1.4}, "gap_eV": {"r²SCAN+rVV10": 1.42, "HSE06-D3(BJ)": 2.55}, "dipole_e_Å": 2.32}]}, "structures": {"about": "Positions in Å of the reacting groups and the atoms that hold them, with the vacuum along +z. The slab is periodic in its plane, so two bonded atoms may be printed a cell apart. The minima and saddles are r²SCAN+rVV10's.", "the path's start": "C1 1.53 9.73 13.13; C2 4.61 9.73 13.13; C3 7.69 9.73 13.13; Si18 3.07 8.87 12.50; Si19 6.15 8.87 12.50; C46 3.08 8.88 10.62; C47 6.15 8.88 10.62; N231 6.85 5.97 14.64; N232 7.02 5.00 14.15", "the saddle": "C1 1.53 9.73 13.13; C2 4.62 9.71 13.13; C3 7.69 9.73 13.13; Si18 3.07 8.86 12.50; Si19 6.16 8.90 12.49; C46 3.07 8.88 10.62; C47 6.15 8.88 10.62; N231 6.16 7.17 14.02; N232 6.32 6.06 13.92", "the path's end": "C1 1.57 9.68 13.15; C2 4.61 9.94 13.11; C3 7.65 9.68 13.15; Si18 3.18 8.94 12.54; Si19 6.04 8.94 12.54; C46 3.09 8.87 10.66; C47 6.13 8.87 10.66; N231 5.23 7.35 13.29; N232 3.99 7.35 13.29"}, "notes_on_the_results": {"doubts": ["The total spin changes between the path's start and the saddle. The crossing between the spin states wasn't calculated, and may lie higher or slow the step.", "The total spin changes between the saddle and intermediate 1. The crossing between the spin states wasn't calculated, and may lie higher or slow the step.", "The total spin changes between intermediate 1 and the path's end. The crossing between the spin states wasn't calculated, and may lie higher or slow the step.", "The single point of the surface before the step has a force of 0.11 eV/Å, where the run that made its structure had 0.02.", "The program warned of the electronic state or energy of the surface before the step (changed order).", "The program warned of the electronic state or energy of the saddle (changed order).", "The program warned of the electronic state or energy of intermediate 1 (changed order)."]}, "run_times": ["relaxations with the learned potential PET-MAD and D3(BJ) (230 atoms): 50 s on 8 vCPUs (Intel Xeon).", "r²SCAN+rVV10 relaxation in our DFT code, with the learned potential PET-MAD choosing the steps, 8 runs (230 to 232 atoms): 86 to 768 s each on 16 vCPUs (AMD EPYC).", "r²SCAN+rVV10 single point in our DFT code, with a search for lower electronic states, 12 runs (230 to 232 atoms): 311 to 1,168 s each on 16 vCPUs (AMD EPYC).", "search for the step's paths with the learned potential PET-MAD and D3(BJ) (232 atoms): 2,262 s on 16 vCPUs (Intel Xeon).", "r²SCAN+rVV10 relaxation of a molecule in our DFT code, with the learned potential PET-MAD choosing the steps (2 atoms): 23 s on 8 vCPUs (AMD EPYC).", "r²SCAN+rVV10 single point of a molecule in our DFT code, with a search for lower electronic states (2 atoms): 21 s on 8 vCPUs (AMD EPYC).", "r²SCAN+rVV10 search for saddles and their ends in our DFT code, with the learned potential PET-MAD choosing the steps (232 atoms): 8,773 s on 16 vCPUs (AMD EPYC).", "rev-vdW-DF2 single point of a molecule in our DFT code, with a search for lower electronic states (2 atoms): 19 s on 8 vCPUs (AMD EPYC).", "RPBE single point of a molecule in our DFT code, with a search for lower electronic states (2 atoms): 11 s on 8 vCPUs (AMD EPYC).", "HSE06-D3(BJ) single point of a molecule in our DFT code, with a search for lower electronic states (2 atoms): 18 s on 8 vCPUs (AMD EPYC).", "ωB97M-V single point of a molecule in our DFT code, with a search for lower electronic states (2 atoms): 45 s on 8 vCPUs (AMD EPYC).", "rev-vdW-DF2 single point in our DFT code, with a search for lower electronic states (230 atoms): 230 s on 16 vCPUs (AMD EPYC).", "RPBE single point in our DFT code, with a search for lower electronic states (230 atoms): 151 s on 16 vCPUs (AMD EPYC).", "HSE06-D3(BJ) single point in our DFT code, with a search for lower electronic states (230 atoms): 31 s on one H200.", "ωB97M-V single point in our DFT code, with a search for lower electronic states (230 atoms): 98 s on one H200.", "rev-vdW-DF2 single points on 3 structures in our DFT code, with a search for lower electronic states (232 atoms): 948 s on 16 vCPUs (AMD EPYC).", "RPBE single points on 3 structures in our DFT code, with a search for lower electronic states (232 atoms): 715 s on 16 vCPUs (AMD EPYC).", "HSE06-D3(BJ) single points on 3 structures in our DFT code, with a search for lower electronic states (232 atoms): 91 s on one H200.", "ωB97M-V single points on 3 structures in our DFT code, with a search for lower electronic states (232 atoms): 298 s on one H200.", "r²SCAN+rVV10 force constants by finite differences in our DFT code, 4 runs (230 to 232 atoms): 2,505 to 4,055 s each on 16 vCPUs (AMD EPYC).", "r²SCAN+rVV10 force constants by finite differences in our DFT code (2 atoms): 45 s on 8 vCPUs (AMD EPYC)."]}